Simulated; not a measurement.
{"formula": "CdBiSb", "space_group": "P-1", "property": "optical response and colour of a metal", "method": {"name": "r²SCAN+rVV10", "program": "dft", "known_error": "In our tests on 21 metals, its reflectance near 633 nm missed the measured one by 4 percentage points in the median, but by 19 to 28 in copper, TiN and AuAl₂, and in an earlier test by 38 in VN."}, "notes": ["The spectrum is that of independent particles, without local fields or spin–orbit coupling. The free electrons' damping isn't calculated, but taken as 0.1 eV. The transitions between bands are smeared by 0.1 eV, and their lifetimes, which would smooth peaks and dips, are left out.", "A reflectance is a flat surface's at normal incidence, and the colour is that of its mirror reflection in daylight. They and ε are means over polarisations. The film is free-standing and has that mean ε, and the sunlight is AM1.5G. The sphere is far smaller than the wavelength, and a value for a range is a mean over photon energy.", "The lowest plasmon is taken as the first energy at which ε₁ rises through zero with an ε₂ under 2, or under 5 if that zero is sharp. The strongest peak of energy loss can lie far higher. Over 8 eV ε₁ often grazes zero, so the plasmon can be many eV wide, and another zero could have counted. Its energy hasn't been tested against measurement."], "values": {"unscreened_plasma_energy_of_free_electrons_eV": 4.45, "least_unscreened_plasma_energy_over_polarisations_eV": 2.38, "polarisation_of_plasmon_and_onset": "in the direction in which the crystal conducts best", "lowest_plasmon_eV": 11.78, "interband_onset_eV": null, "reflectance_percent": {"450 nm": 65, "550 nm": 66, "633 nm": 66, "650 nm": 66}, "permittivity_at_633_nm": {"ε1": -4.5, "ε2": 32}, "interband_ε2": {"0.5 eV": 36, "0.75 eV": 49, "1 eV": 41, "1.25 eV": 37, "1.5 eV": 36, "2 eV": 31, "3 eV": 16, "5 eV": 4.3}, "plasmonic_quality_−ε1/ε2_at_633_nm": 0.14, "colour_CIELAB": {"L*": 85, "a*": 0, "b*": 1, "C*": 1}, "sunlight_absorbed_by_an_opaque_piece_percent": 35, "daylight_through_a_10_nm_film_percent": 14, "width_of_hyperbolic_range_eV": 0.0, "absorption_of_a_small_sphere_in_water_um2_per_um3": {"400 to 700 nm": 10, "700 to 1350 nm": 2.9}, "mean_interband_ε2_from_800_to_2500_nm": 41}, "structure": {"cell": {"a": 4.649, "b": 6.075, "c": 6.693, "alpha": 84.67, "beta": 71.41, "gamma": 83.23}, "sites": [["Cd", "2i", 0.0987, 0.2524, 0.4218], ["Bi", "2i", 0.4938, 0.7162, 0.243], ["Sb", "2i", 0.2974, 0.7923, 0.8542]], "relaxed_in": "r²SCAN+rVV10", "starting_structure": "a calculated one from the Alexandria database"}, "ground_state": {"method": "r²SCAN+rVV10", "program": "dft", "energy_above_hull_meV_per_atom": 118, "magnetic_order": "none"}, "notes_on_the_results": {"notes": ["The free electrons' plasma energy is 4.45 eV (5.5 along b, 4.8 at 12° from c and 2.4 at 28° from a). The plasmon is given for light polarised in the direction in which the crystal conducts best. With the transitions between bands, the lowest plasmon lies at 11.78 eV, where that polarisation's ε₁ rises through zero and ε₂, with the free electrons' part, is 0.55.", "Up to 8 eV, the mean ε₂ of the transitions between bands has a local peak of 49 at 0.8 eV. For light polarised in the direction in which the crystal conducts best, the ε₂ of the transitions between bands is already over 1 at 0.3 eV, the lowest energy that is looked at, so no onset is given. A clear window, in which it stays under 1 just above the plasmon, is looked for only where the plasmon lies under 5 eV.", "At 633 nm, by axis, ε is −21 + 24i at 12° from b, −3.4 + 40i at 19° from c and 11 + 31i at 7° from a. Depending on the polarisation, the reflectance runs from 57 to 74%, a contrast of 17 points.", "The absorption of a small sphere of it in water has no strong, clear peak between 0.5 and 5 eV, but rises to 114 μm² per μm³ by 5 eV. The sphere's plasmon needs ε₁ near −3.5 and a small ε₂.", "From 0.35 eV to 2.41 eV, ε₁ is negative for one polarisation and positive for another. But to count as hyperbolic it has to be larger in size than ε₂ in both, and no such range is 0.05 eV wide. Within that stretch it comes nearest at 0.45 eV, where ε is −68 + 76i at 46° from b and 17 + 18i at 32° from a."]}, "run_times": {"this_property": ["r²SCAN+rVV10 single point with independent-particle optics (6 atoms, 360 k-points, 100 bands, k·p interpolation between the k-points): 70 s on 16 vCPUs (Intel Xeon)."]}}